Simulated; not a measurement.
{"formula": "C15H16F3NO4", "space_group": "P-1", "property": "relaxed structure and formation energy", "method": {"name": "r²SCAN+rVV10", "program": "dft", "known_error": "On molecular and organic crystals with hydrogen in our tests, none with a Hubbard U, it put 14 formation energies 0.1 eV per atom below their measured enthalpies, and made volumes 5% too small, on average. Its competing phases and elements may have used any of our builds. Put on one zero, their energies agreed within 0.13 meV per atom in nine of ten, but about one magnetic run in fifty ended in another state."}, "notes": ["The hull is built from a list of measured and predicted phases of these elements, in the same method. Most of those were relaxed by a learned potential and then loosely by DFT, which in a few left the potential's cell as it was.", "The formation energy leaves out zero-point energy, which matters with so much hydrogen, and in our tests those of compounds rich in N–H bonds lay 0.06 to 0.19 eV per atom below their measured enthalpies.", "The cohesive energy is relative to free atoms, and not to free molecules.", "An organic compound can lie far above the hull and still keep, since its bonds change only over high barriers.", "The groups are judged by their atoms' distances, and leave out bonds to metals.", "A label such as C1 counts that element's sites, in the structure's order.", "The formation energy is relative to graphite, H₂ molecules, O₂ molecules, N₂ molecules and F₂ molecules.", "Our list of phases has no other structure of this formula, so none was compared.", "In a crystal of molecules, the gap in r²SCAN+rVV10 was typically 35 to 45% narrower than by G₀W₀ in our tests."], "structure": {"cell": {"a": 7.454, "b": 10.017, "c": 10.353, "alpha": 94.14, "beta": 109.81, "gamma": 98.08}, "sites": [["C", "2i", 0.0664, 0.1724, 0.0616], ["C", "2i", 0.1181, 0.3248, 0.0756], ["C", "2i", 0.1081, 0.8711, 0.4448], ["C", "2i", 0.136, 0.9696, 0.3625], ["C", "2i", 0.2068, 0.8965, 0.5866], ["C", "2i", 0.2329, 0.4845, 0.498], ["C", "2i", 0.2483, 0.4901, 0.7323], ["C", "2i", 0.253, 0.5067, 0.257], ["C", "2i", 0.2629, 0.091, 0.4196], ["C", "2i", 0.3028, 0.5588, 0.4021], ["C", "2i", 0.3361, 0.0175, 0.6457], ["C", "2i", 0.3035, 0.5989, 0.8538], ["C", "2i", 0.368, 0.1155, 0.5614], ["C", "2i", 0.4304, 0.0454, 0.7996], ["C", "2i", 0.4251, 0.6823, 0.4532], ["H", "2i", -0.0044, 0.3705, 0.0175], ["H", "2i", -0.0123, 0.8683, 0.0476], ["H", "2i", 0.0065, 0.777, 0.4021], ["H", "2i", 0.0474, 0.8583, 0.8969], ["H", "2i", 0.054, 0.9539, 0.2524], ["H", "2i", 0.0922, 0.4548, 0.688], ["H", "2i", 0.1925, 0.1273, 0.1139], ["H", "2i", 0.1804, 0.8215, 0.6512], ["H", "2i", 0.2383, 0.3567, 0.0408], ["H", "2i", 0.2213, 0.6808, 0.8255], ["H", "2i", 0.273, 0.1695, 0.3547], ["H", "2i", 0.3197, 0.4026, 0.7599], ["H", "2i", 0.2739, 0.5575, 0.9405], ["H", "2i", 0.4451, 0.7336, 0.2765], ["H", "2i", 0.4663, 0.7168, 0.5622], ["H", "2i", 0.4576, 0.6416, 0.8889], ["O", "2i", 0.1176, 0.3785, 0.4676], ["O", "2i", 0.1748, 0.3751, 0.2213], ["O", "2i", 0.2845, 0.5781, 0.1722], ["O", "2i", 0.3119, 0.5495, 0.6288], ["N", "2i", 0.501, 0.236, 0.6193], ["F", "2i", 0.3905, 0.9392, 0.863], ["F", "2i", 0.3708, 0.1524, 0.8525], ["F", "2i", 0.3742, 0.9211, 0.1573]], "relaxed_in": "r²SCAN+rVV10", "before_relaxation": {"source": "a measured one from the Crystallography Open Database", "space_group": "P-1", "cell": {"a": 7.808, "b": 10.149, "c": 10.527, "alpha": 95.19, "beta": 109.18, "gamma": 99.41}, "sites": [["C", "2i", 0.0559, 0.1783, 0.0631], ["C", "2i", 0.108, 0.328, 0.0776], ["C", "2i", 0.1091, 0.8688, 0.4498], ["C", "2i", 0.143, 0.9613, 0.3681], ["C", "2i", 0.2008, 0.8996, 0.5885], ["C", "2i", 0.241, 0.4898, 0.4975], ["C", "2i", 0.2517, 0.4989, 0.7266], ["C", "2i", 0.2533, 0.5103, 0.2582], ["C", "2i", 0.2688, 0.0825, 0.4226], ["C", "2i", 0.3085, 0.5631, 0.4029], ["C", "2i", 0.3297, 0.0201, 0.6454], ["C", "2i", 0.3309, 0.598, 0.8541], ["C", "2i", 0.367, 0.1127, 0.5619], ["C", "2i", 0.4211, 0.0508, 0.7963], ["C", "2i", 0.4291, 0.6857, 0.4532], ["H", "2i", 0, 0.3649, 0.0267], ["H", "2i", 0.0003, 0.86, 0.0337], ["H", "2i", 0.0239, 0.7853, 0.411], ["H", "2i", 0.0332, 0.8459, 0.8913], ["H", "2i", 0.0788, 0.9413, 0.2725], ["H", "2i", 0.1147, 0.4803, 0.6952], ["H", "2i", 0.1668, 0.1422, 0.1047], ["H", "2i", 0.1757, 0.8379, 0.6459], ["H", "2i", 0.2085, 0.3541, 0.0412], ["H", "2i", 0.282, 0.6804, 0.8391], ["H", "2i", 0.2882, 0.1454, 0.3647], ["H", "2i", 0.2935, 0.4128, 0.7421], ["H", "2i", 0.297, 0.5589, 0.9265], ["H", "2i", 0.4622, 0.7418, 0.2929], ["H", "2i", 0.4652, 0.7163, 0.548], ["H", "2i", 0.4662, 0.62, 0.881], ["O", "2i", 0.1318, 0.3836, 0.4684], ["O", "2i", 0.17, 0.3802, 0.2221], ["O", "2i", 0.2842, 0.5789, 0.1756], ["O", "2i", 0.3156, 0.5575, 0.6258], ["N", "2i", 0.4994, 0.2338, 0.6183], ["F", "2i", 0.3636, 0.9565, 0.8599], ["F", "2i", 0.388, 0.1655, 0.8486], ["F", "2i", 0.3951, 0.9276, 0.1626]]}}, "values": {"formation_energy_eV_per_atom": -0.442, "energy_above_hull_meV_per_atom": 239, "cohesive_energy_eV_per_atom": 4.85, "band_gap_eV": 2.72, "gap_is_direct": false, "least_direct_gap_eV": 2.74, "density_g_per_cm3": 1.54, "volume_Å3_per_atom": 9.16, "magnetic_order": "none", "covalent_groups_of_non_metals_per_formula_unit": {"C15H16F3NO4": 1}, "dimensions_of_bonding": 0, "is_polar": false, "nearest_neighbours_Å": {"H–N": 1.02, "C–H": 1.08, "C–O": 1.22, "C–F": 1.34, "C–C": 1.38}, "neighbours": {"C1 and C12": "3 H at 1.09 Å and 1 C at 1.50 Å", "C2 and C7": "2 H at 1.09 Å (108 to 109° apart), 1 O at 1.44 to 1.45 Å and 1 C at 1.50 Å (O–C–C 107°)", "C3, C4, C5 and C9": "1 H at 1.08 Å and 2 C at 1.38 to 1.39 Å (C–C–C 119 to 121°)", "C6 and C8": "2 O at 1.22 to 1.35 Å and 1 C at 1.46 to 1.47 Å", "C10 and C11": "3 C at 1.38 to 1.49 Å", "C13": "2 C at 1.39 and 1.41 Å and 1 N at 1.40 Å", "C14": "3 F (1 at 1.34, 1 at 1.35 and 1 at 1.36 Å) and 1 C at 1.49 Å", "C15": "1 H at 1.08 Å, 1 N at 1.33 Å and 1 C at 1.38 Å (N–C–C 126°)", "H1, H2, H3, H4, H5, H6, H7, H8, H9, H10, H11, H12, H13, H15 and H16": "1 C at 1.08 to 1.09 Å", "H14": "1 N at 1.02 Å, facing 1 O at 1.84 Å (N–H···O 132°)", "O1 and O3": "1 C at 1.22 to 1.23 Å", "O2 and O4": "2 C at 1.34 to 1.45 Å (116 to 117° apart)", "N": "1 H at 1.02 Å and 2 C at 1.33 and 1.40 Å (C–N–C 124°)", "F1, F2 and F3": "1 C at 1.34 to 1.36 Å"}, "lowest_mixture_of_other_formulas": [{"formula": "C", "share_of_atoms": 0.372}, {"formula": "H2O", "space_group": "R-3", "share_of_atoms": 0.231, "formation_energy_eV_per_atom": -1.067, "structure_is_from": "the Materials Project"}, {"formula": "NH4HF2", "space_group": "Pmna", "share_of_atoms": 0.205, "formation_energy_eV_per_atom": -1.183, "structure_is_from": "the Materials Project"}, {"formula": "(H3O)F", "space_group": "Pnma", "share_of_atoms": 0.128, "formation_energy_eV_per_atom": -1.363, "structure_is_from": "the Materials Project"}, {"formula": "CH4", "space_group": "I-43m", "share_of_atoms": 0.064, "formation_energy_eV_per_atom": -0.258, "structure_is_from": "the Materials Project"}], "energy_above_that_mixture_meV_per_atom": 239}, "measured": ["Measured at 200 K: a = 7.808 Å, b = 10.149 Å, c = 10.527 Å, α = 95.19°, β = 109.18° and γ = 99.41° (Garudachari et al., Acta Crystallographica E, 2012; COD 2233360). The relaxed volume is 7.0% smaller. In the measured cell, the relaxed fractional coordinates put every atom but H within 0.30 Å of its measured place, and every H within 0.45 Å. A measured place of H is often rough, above all where it was found with X-rays, which hardly see H and put it too near the atom that it is bonded to."], "notes_on_the_results": {"notes": ["DFT reaches this structure both by itself and after a learned potential has taken the relaxation's first steps. No distortion of lower symmetry was looked for, except any that an order of spins or orbitals brings, so the crystal may be unstable against one.", "Its volume ends 7% smaller than in the measured structure from which it began. The calculation leaves out thermal and zero-point expansion.", "The strongest bonds, judged by their lengths, form separate C₁₅H₁₆O₄NF₃ groups, and the shortest contact between those is H–H at 2.09 Å. Between atoms other than H it is F–F at 2.83 Å.", "No moments survive from a start with parallel spins.", "The band gap is indirect, from the zone-boundary point k = (0.5, 0, 0) to the zone-boundary point k = (0.5, 0, −0.5). The least direct gap lies at the zone-boundary point k = (0.5, 0, −0.5). Here k is in the reciprocal axes of the conventional cell."]}, "run_times": {"relaxation_and_ground_state": ["The learned potential PET-MAD, first guess at the structure, which DFT may not use (78 atoms): 69 s on 4 vCPUs (AMD EPYC).", "r²SCAN+rVV10 single point, 2 runs (78 atoms, 12 k-points, spin-polarised): 11 to 26 s each on 16 vCPUs.", "r²SCAN+rVV10 relaxation, 4 runs (78 atoms): from 22 s (60 k-points, 2 steps) to 61 s (12 k-points, 16 steps) on 16 vCPUs, summing to 2.6 min.", "r²SCAN+rVV10 single point with band energies, 3 runs (78 atoms, 12 k-points): from 44 s (bands at 45 k-points) to 84 s (bands at 78 k-points) on 16 vCPUs (Intel Xeon), summing to 3.2 min.", "Together these used 1.8 vCPU-hours."]}}